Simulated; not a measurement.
{"formula": "Rb2Hg(HF2)F4", "space_group": "C2/m", "property": "effective masses", "method": {"name": "r²SCAN without spin–orbit coupling or phonons, as the bare bands' conductivity masses, averaged over each edge's carriers at 300 K", "program": "The DFT code and BoltzTraP2 26.3.1"}, "notes": ["A carrier's mass is the harmonic mean over directions.", "The distance to the next band is the least at one k-point, among the states within 0.1 eV of the edge.", "The masses are averaged over magnetic domains.", "Spin–orbit coupling on its heavy atoms can change the masses markedly.", "The moments are held in their order, which a real crystal may have lost at 300 K. Another order, even of nearly the same energy, can halve or double a heavy mass.", "Values are capped at 50 mₑ. A heavier mass is only rough, and the interpolation's noise can make it far too light.", "The remaining notes are on the crystal's structure and ground state.", "r²SCAN can choose the wrong magnetic order, or give one to a crystal that really has none."], "caution": "Some of these results are doubtful; see the notes after them.", "values": {"electron_mass_mₑ": "over 50", "electron_masses_by_direction_mₑ": {"along b": 37, "at 9° from the normal to the ab plane": 37, "at 9° from a": "over 50"}, "electron_density_of_states_mass_mₑ": 23, "effective_density_of_conduction_states_at_300_K_per_cm3": 2.8e+21, "distance_to_the_next_conduction_band_of_its_spin_eV": 3.43, "hole_mass_mₑ": "over 50", "hole_masses_by_direction_mₑ": {"at 9° from a": "over 50", "across that direction": "over 50"}, "hole_density_of_states_mass_mₑ": 25, "effective_density_of_valence_states_at_300_K_per_cm3": 3.1e+21, "distance_to_the_next_valence_band_of_its_spin_eV": 0.67}, "structure": {"cell": {"a": 7.24, "b": 9.581, "c": 5.548, "beta": 121.64}, "sites": [["Rb", "4g", 0, 0.2865, 0], ["Hg", "2c", 0, 0, 0.5], ["H", "2d", 0, 0.5, 0.5], ["F", "4h", 0, 0.2144, 0.5], ["F", "4i", 0.1809, 0, 0.9346], ["F", "4i", 0.38, 0, 0.5755]], "relaxed_in": "r²SCAN", "starting_structure": "a calculated one from the Alexandria database"}, "ground_state": {"method": "r²SCAN", "program": "dft", "energy_above_hull_meV_per_atom": 26, "magnetic_order": "antiferromagnetic", "kind_of_order_is_decided_in_this_method": false}, "notes_on_the_results": {"notes": ["Electrons: 36.9 mₑ along b, 37.0 at 9° from the normal to the ab plane and 6600 at 9° from a, with a harmonic mean of 55. Their density-of-states mass, with all bands and valleys, is 23.1 mₑ. At the edge's own wavevector, the next band of its spin lies 4.25 eV higher. Among the states within 0.1 eV of the edge, that vertical distance falls to about 3.43 eV.", "Holes: 3200 mₑ at 9° from a and 54 across that direction, with a harmonic mean of 80. Their density-of-states mass, with all bands and valleys, is 25.0 mₑ. At the edge's own wavevector, the next band of its spin lies 0.83 eV lower. Among the states within 0.1 eV of the edge, that vertical distance falls to about 0.67 eV.", "The gap of these bands, 1.05 eV, is well under HSE06's, 2.37, so their edges may be other states than the real ones, or have other shapes.", "The magnetic cell is twice as large as the crystal's primitive cell. That folds the bands, so the next band can be the same one, brought from another wavevector.", "The remaining notes are on the crystal's structure and ground state.", "The magnetic order is undecided, since the lowest states are too close to rank with confidence.", "The gap depends on the order: in r²SCAN and on the same k-points, another state, with a net moment of 1.0 μB per formula unit, has a gap that is 0.09 eV narrower.", "At its size, the gap in r²SCAN is typically 20 to 40% too narrow, by our tests, and can be under half the real one."], "on_the_method": {"known_error": "We have no test on magnets or on bands as narrow as its electrons' and holes', whose masses depend strongly on the functional, and whose real carriers often hop as small polarons."}}, "run_times": {"this_property": ["r²SCAN single point with band energies, 5 runs (20 atoms, 120 k-points, spin-polarised): from 21 s (bands at 85 k-points) to 67 s (bands at 320 k-points) on 16 vCPUs (Intel Xeon), summing to 3.1 min.", "BoltzTraP2, band interpolation and Boltzmann transport (20 atoms, 4 bands, 85 irreducible k-points): 3 s on 4 vCPUs (Intel Xeon).", "Together these used 50 vCPU-minutes."]}}